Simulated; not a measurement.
{"formula": "CaLaZn4", "space_group": "F-43m", "property": "orbital make-up of the electronic states", "method": {"name": "r²SCAN, with Löwdin's projections of the states", "program": "our DFT code", "known_error": "In our tests on 61 crystals, our DFT code and VASP agreed within 0.05 eV on a centre and 1 point on a share nine times in ten, but another choice of orbitals often changes a share by 10 to 60% of itself, and typically moves a centre by 0.1 eV, or by 0.3 for an early metal's d and 0.7 for a metal's p."}, "notes": ["Our DFT code projects the states on free atoms' orbitals, made orthogonal by Löwdin's method, and our own script averages over energy, so counts and shares are approximate.", "A shell's centre is the mean energy of the middle 80% of its filled states, over all its element's atoms, and its marks are the means around their 10% and 90% points. Its count includes its share of the bonds, so a formally empty shell has one too.", "In our tests against measurement (in arXiv:1505.05245 and arXiv:2007.11150), r²SCAN put the d states of Zn and Cd 1.6 to 3.2 eV too high.", "Energies are from the Fermi level, and states are counted down to −12 eV, or −17 for La 5d and Zn 3d. A shell may have gaps between its marks, so its centre is a mean and needn't be a level. Weight in a distant band can pull a mark far out, and the centre too.", "Densities of states are of both spins, and are converged to about 5%, except beside narrow peaks and in dips. Those at the Fermi level are averaged over about 0.1 eV, so beside a steep edge they take in its tail.", "The empty d shell of Ca is projected on for the shares, and not for the counts.", "The d shells of Ca and La are wide enough to take in part of the neighbours' states, so their weight in the filled states and at the Fermi level can be too high.", "The f shell of La is empty in the free atom, so its count is mixed in from other states, and its weight in the filled states and at the Fermi level depends much on the projection."], "caution": "Some of these results are doubtful; see the notes after them.", "values": {"filled_shells": {"La 5d": {"electrons_per_atom": 3.3, "centre_eV": -1.75, "lower_mark_eV": -5.5, "upper_mark_eV": -0.2}, "La 4f": {"electrons_per_atom": 0.2, "centre_eV": -0.93, "lower_mark_eV": -4.5, "upper_mark_eV": -0.1}, "Zn 3d": {"electrons_per_atom": 10.0, "centre_eV": -7.22, "lower_mark_eV": -7.6, "upper_mark_eV": -6.9}}, "states_at_the_fermi_level_per_eV_per_atom": 0.43, "mean_states_per_eV_per_atom_in_ranges_from_the_fermi_level": {"−1.5 to 0 eV": 0.53, "−0.3 to 0 eV": 0.67, "0 to 0.3 eV": 0.33, "0 to 1.5 eV": 0.57}, "shares_at_the_fermi_level_percent": {"La 5d": 32, "Ca 3d": 21, "La 4f": 5, "Zn 3d": 1, "the rest": 41}, "states_at_the_fermi_level_per_eV_per_atom_of_its_element": {"Ca 3d": 0.54, "La 5d": 0.84, "La 4f": 0.12, "Zn 3d": 0.009}}, "structure": {"cell": {"a": 7.873}, "sites": [["Ca", "4a", 0, 0, 0], ["La", "4c", 0.25, 0.25, 0.25], ["Zn", "16e", 0.6244, 0.6244, 0.6244]], "relaxed_in": "r²SCAN", "starting_structure": "a calculated one from the Alexandria database"}, "ground_state": {"method": "r²SCAN", "program": "our DFT code", "energy_above_hull_meV_per_atom": 52, "magnetic_order": "none"}, "notes_on_the_results": {"notes": ["Within 1.5 eV of the Fermi level the density of states, per eV and atom and averaged over about 0.1 eV, is highest (0.98) at +0.85 eV. It stays above half of that from +0.73 to +1.48 eV. Within 1.5 eV of the Fermi level it is lowest (0.19) at the lower end of that range.", "The rest of the states lies in shells that aren't named, such as most elements' outer s, or in no orbital, as between the atoms. At the Fermi level it is so large that the named shells are a poor description. Most metals' empty p shells aren't projected on, so their neighbours' counts and shares take in part of that weight.", "The remaining notes are on the crystal's structure and ground state.", "Another structure of this formula, one from OQMD in space group Imm2, lies 52 meV per atom below the crystal."]}, "run_times": {"this_property": ["Our DFT code, r²SCAN single point with density of states, 2 runs (6 atoms, 8×8×8 k-mesh, 15×15×15 k-mesh for the density of states): 35 to 58 s each on 4 vCPUs (Intel Xeon).", "Of these, the runs added for the analysis of the shells (methods run: r²SCAN) used 3.9 vCPU-minutes.", "Of these, the runs added for the analysis of the Fermi level (methods run: r²SCAN) used 2.3 vCPU-minutes.", "A calculation may also rest on runs that weren't added for it."]}}